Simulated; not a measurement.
{"formula": "Ca7NbSi4O17F", "space_group": "Pc", "property": "point defect", "of": {"defect": "O on F's site"}, "method": {"name": "r²SCAN supercell at one k-point, searched from several starting structures in PBEsol, corrected for its size, and set against HSE06's band edges", "program": "VASP 6.6.1, with our DFT code for the band edges and the permittivity, and pydefect 0.10.1 for the correction"}, "notes": ["The remaining notes are on the crystal's structure and ground state.", "In a wide-gap oxide of Ti, V, Nb, Ta, Mo or W, the gap in r²SCAN is typically 0 to 15% below the measured edge of absorption, by our tests."], "caution": "Some of these results are doubtful; see the notes after them.", "values": {"host_band_gap_eV": 5.59, "stable_charges": [1, 0, -1], "transition_levels": [{"charges": "+1/0", "above_valence_band_eV": 1.05, "below_conduction_band_eV": 4.53}, {"charges": "0/-1", "above_valence_band_eV": 1.7, "below_conduction_band_eV": 3.89}], "formation_energy_with_fermi_level_at_valence_band_top_eV": {"+1": 0.2, "0": 1.25, "-1": 2.95}, "formation_energy_with_fermi_level_in_mid_gap_eV": 0.16, "growth_for_these_energies": {"favours_the_defect": "most", "chemical_potentials_from_elements_at_0_K_eV": {"O": -1.1, "F": -3.88}, "in_equilibrium_with": ["O₂ gas at 1000 K and 1 bar", "solid Ca₂Nb₂O₇ from the Materials Project", "solid CaSiO₃ from the Materials Project", "solid Ca₈Si₅O₁₈ from the Materials Project"]}, "opposite_growth": {"chemical_potentials_from_elements_at_0_K_eV": {"O": -3.91, "F": -4.76}, "in_equilibrium_with": ["solid CaSiO₃ from the Materials Project", "solid Ca₄Si₂O₇F₂ from the Materials Project", "solid CaF₂ from the Materials Project", "solid CaNb₂O₄ from the Materials Project"], "adds_to_formation_energy_eV": 1.93}, "unpaired_electrons": {"+1": 0, "0": 1, "-1": 0}, "capture_of_a_carrier": {"charge_before": 0, "captures": "electron", "zero_phonon_line_eV": 3.89, "relaxation_energy_eV": 1.46, "mean_phonon_energy_meV": 51, "huang_rhys_factor": null, "classical_barrier_to_nonradiative_capture_eV": null, "emission_peak_if_radiative_eV": 2.43, "emission_width_at_300_K_eV": 0.74}}, "structure": {"cell": {"a": 7.382, "b": 10.436, "c": 10.824, "beta": 109.7}, "sites": [["Ca", "2a", 0, 0.1197, 0], ["Ca", "2a", 0.1358, 0.3345, 0.7345], ["Ca", "2a", 0.2054, 0.1479, 0.3773], ["Ca", "2a", 0.3299, 0.3643, 0.152], ["Ca", "2a", 0.5132, 0.1294, 0.9783], ["Ca", "2a", 0.647, 0.3466, 0.7478], ["Ca", "2a", 0.7135, 0.1677, 0.3908], ["Nb", "2a", 0.8258, 0.3603, 0.1271], ["Si", "2a", 0.0321, 0.4321, 0.4495], ["Si", "2a", 0.3347, 0.0535, 0.6924], ["Si", "2a", 0.4492, 0.4458, 0.4323], ["Si", "2a", 0.8959, 0.0581, 0.7018], ["O", "2a", 0.0158, 0.2805, 0.4687], ["O", "2a", 0.0565, 0.2629, 0.1862], ["O", "2a", 0.1131, 0.0306, 0.6942], ["O", "2a", 0.2602, 0.4733, 0.4776], ["O", "2a", 0.3155, 0.002, 0.5481], ["O", "2a", 0.3912, 0.2021, 0.727], ["O", "2a", 0.4181, 0.4694, 0.8011], ["O", "2a", 0.4561, 0.0348, 0.3138], ["O", "2a", 0.4541, 0.2974, 0.3941], ["O", "2a", 0.6244, 0.4877, 0.5627], ["O", "2a", 0.6418, 0.271, 0.1788], ["O", "2a", 0.7518, 0.2797, 0.9635], ["O", "2a", 0.7622, 0.0058, 0.5608], ["O", "2a", 0.8745, 0.2091, 0.7253], ["O", "2a", 0.9067, 0.4871, 0.3052], ["O", "2a", 0.9031, 0.0236, 0.3302], ["O", "2a", 1.0053, 0.4953, 0.0756], ["F", "2a", 0.233, 0.2528, 0.9564]], "relaxed_in": "r²SCAN", "starting_structure": "a measured one from the Crystallography Open Database"}, "ground_state": {"method": "r²SCAN", "program": "our DFT code", "energy_above_hull_meV_per_atom": 0, "magnetic_order": "none"}, "notes_on_the_results": {"notes": ["Charges from +1 to −1 were calculated, in a supercell of 120 atoms whose images lie 10.9 Å apart. There, at one mean-value k-point, away from Γ, VASP relaxed about 15 defect structures with PBEsol, and then, with r²SCAN, the best at each charge that the defect held. A relaxation stops, often at its first step in the second functional, once it is predicted to gain under 4 meV more in the first or 8 meV in the second, and that gain is counted. One that runs out of steps may have up to 50 meV left. The size correction (after Kumagai and Oba) uses a static permittivity of 9.5 to 13.3 by axis.", "Aligned by the mean electrostatic potential, HSE06's valence-band top lies 0.78 eV below r²SCAN's, and its conduction-band bottom 0.45 eV above r²SCAN's, whose gap is 4.36 eV with the supercell's settings. Unless it is said below, a deep level stays put while those edges move, so its depth changes by that edge's shift.", "At a charge of −1, it has 4 Ca at 2.21 to 2.27 Å, where F had 4 Ca at 2.31 to 2.42 Å. At a charge of 0, with one unpaired electron and 82% of the atoms' spin on one O, it has 4 Ca at 2.33 to 2.47 Å and 2 O at 2.66 to 2.81 Å, where F had 4 Ca at 2.31 to 2.42 Å and 2 O at 2.83 to 2.87 Å. At a charge of +1, it has 1 O at 1.49 Å and 3 Ca at 2.28 to 2.46 Å, where F had 4 Ca at 2.31 to 2.42 Å (of which 1 Ca is now 3.73 Å away), and lies 1.3 Å off the site.", "At a charge of 0 the defect can capture an electron from the conduction-band bottom, which frees 3.89 eV. The atoms then move, by 3.3 amu^½ Å in mass-weighted distance, and give 1.46 eV to phonons, so the emission peaks at 2.43 eV. Of that relaxation, 0.40 eV is the correction for the cell's size, mostly for the ions' polarisation beyond it. The motion and its forces are only those within the cell. By the forces that set off that motion, the phonons' mean energy is 51 meV. That makes the band 0.64 eV wide at half its height in the cold, and 0.74 eV at 300 K. The classical barrier to capture and the Huang–Rhys factor are too sensitive to the small forces that were left on the initial structure to be given. Any error in HSE06's gap passes into these energies. Stiff modes rule the phonons' mean energy, so a Huang–Rhys factor made from it would be a lower bound. The electron is taken from its band's edge, though by this method it first traps itself in this crystal, by 1.17 eV, which would lower the zero-phonon line by as much. In our tests in GaN, this method's emission peaks were 0.15 to 0.9 eV too low.", "At a charge of +1 at least one starting structure didn't settle, or rearranged the whole cell, and is left out.", "F₂ and O₂ are taken as no richer than at 1000 K and 1 bar, and all else is at 0 K. With the Fermi level less than 2.64 eV below the conduction-band bottom its energy is below zero, so it would form until it had pushed the Fermi level back.", "By this method, the last hole at a charge of +1 is bound hardly more deeply, if at all, than one that traps itself in the perfect crystal, which gains 1.06 eV with its self-interaction avoided. So it may belong or pass to the host, and that charge may not be stable. Only the nearest neighbours are listed, so longer bonds may be left out. In such a compound of Nb, HSE06's gap may be too wide as well as too narrow, and the levels' depths err with it. The edges' error also passes into the formation energies of charged states, and of those with a shallow or localised carrier.", "At positive charges the search also started with this O bonded to a neighbouring atom. Where that left a charge with several likely forms, r²SCAN relaxed each, and chose among them. A lower form that none of the starts leads to isn't ruled out."], "on_the_method": {"known_error": "This sort of defect wasn't checked systematically, but donors' levels deeper than 0.1 eV were 0.4 eV from measured ones on average, and anion vacancies' 0.6 eV; formation energies were 0.5 eV off for Schottky and Frenkel pairs, nearly all in halides, and a like calculation of neutral oxygen vacancies was 0.8 eV off."}}, "run_times": {"this_property": ["Our DFT code, r²SCAN single point (60 atoms, 20 k-points): 20 s on 16 vCPUs (AMD EPYC).", "Our DFT code, HSE06 single point with band energies (60 atoms, 6 k-points, bands at 3 k-points): 11 min on 16 vCPUs (AMD EPYC).", "Our DFT code, r²SCAN single point with band energies (60 atoms, 36 k-points, bands at 4 k-points): 36 s on 16 vCPUs (AMD EPYC).", "Our DFT code, r²SCAN DFPT Γ-point phonons, permittivity and Born charges with their ground state (60 atoms, 20 k-points, further k-points of its own for the field's response): 9.6 min on 16 vCPUs (AMD EPYC).", "pydefect, finite-size charge corrections, 16 runs: 2 to 4 s each on 4 vCPUs, summing to 43 s.", "Its runs, timed or not, include those on the perfect crystal, and any on an element, but not those behind its hull of competing phases."]}}